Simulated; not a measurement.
{"formula": "Cu3SnBr2F6", "space_group": "C2/m", "property": "Bader charges", "method": {"name": "r²SCAN+U (U = 3 eV on Cu), with Bader's analysis of the density", "program": "our DFT code", "known_error": "In our tests on over 100 crystals, our DFT code's and VASP's mean charges of an element differed by 0.01 e in the median, and by about 0.3 e at most, in perchlorates, where our DFT code's match a calculation with all the electrons."}, "notes": ["Sites are numbered by element in the order of the structure's list, and are given only where an element's atoms differ by 0.05 e or more.", "A Bader charge is not an oxidation state: in a salt it's usually smaller, and in an alloy it also counts how the atoms share the space.", "Our own script averages the atoms' charges, and gives any maximum of the density on a bond between two like atoms of a non-metal or metalloid to those atoms.", "Electrons between the atoms, as in an electride, count as an atom's unless the density has a maximum there.", "The values leave out spin–orbit coupling.", "The remaining notes are on the crystal's structure and ground state.", "r²SCAN+U can choose the wrong magnetic order, or give one to a crystal that really has none."], "caution": "The crystal's structure or ground state is in some doubt; see the notes after the results.", "structure": {"cell": {"a": 16.09, "b": 5.545, "c": 5.3, "beta": 101.93}, "sites": [["Cu", "2a", 0, 0, 0], ["Cu", "4f", 0.25, 0.25, 0.5], ["Sn", "2d", 0, 0.5, 0.5], ["Br", "4i", 0.1833, 0, 0.1741], ["F", "4i", 0.3824, 0, 0.5269], ["F", "8j", 0.026, 0.2441, 0.7709]], "relaxed_in": "r²SCAN+U (U = 3 eV on Cu)", "starting_structure": "a calculated one from the Alexandria database"}, "values": {"mean_charges_e": {"Cu": 0.84, "Sn": 2.85, "Br": -0.46, "F": -0.74}, "charges_of_unlike_sites_e": {"Cu1": 1.4, "Cu2": 0.57}, "mean_basin_volumes_Å3": {"Cu": 15.5, "Sn": 9.4, "Br": 36.0, "F": 15.8}}, "ground_state": {"method": "r²SCAN+U", "program": "our DFT code", "energy_above_hull_meV_per_atom": 77, "magnetic_order": "ferromagnetic", "kind_of_order_is_decided_in_this_method": false}, "notes_on_the_results": {"notes": ["The basins leave out 4% of the cell, where the density is under 0.001 electrons per bohr³.", "The remaining notes are on the crystal's structure and ground state.", "The crystal's relaxation moved far from the starting structure.", "The magnetic order is undecided, since the lowest states are too close to rank with confidence.", "The crystal comes out as a metal with its U, which suits insulators: a U favours moments, and an order of charges or orbitals that would open a gap can be missed."]}, "run_times": {"this_property": ["Our DFT code, r²SCAN+U single point with Bader charges, 2 runs (12 atoms, 480 k-points, spin-polarised): 70 s to 2.8 min each on 16 vCPUs (Intel Xeon)."]}}